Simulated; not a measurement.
{"formula": "K2NaInCl6", "space_group": "P2_1/c", "property": "orbital make-up of the electronic states", "method": {"name": "r²SCAN+rVV10, with Löwdin's projections of the states", "program": "our DFT code", "known_error": "In our tests on 61 crystals, our DFT code and VASP agreed within 0.05 eV on a centre and 1 point on a share nine times in ten, but another choice of orbitals often changes a share by 10 to 60% of itself, and typically moves a centre by 0.1 eV, or by 0.3 for an early metal's d and 0.7 for a metal's p."}, "notes": ["Our DFT code projects the states on free atoms' orbitals, made orthogonal by Löwdin's method, and our own script averages over energy, so counts and shares are approximate.", "A shell's centre is the mean energy of the middle 80% of its filled states, over all its element's atoms, and its marks are the means around their 10% and 90% points. Its count includes its share of the bonds, so a formally empty shell has one too.", "Energies are from the valence-band top, and states are counted down to −17 eV. A shell may have gaps between its marks, so its centre is a mean and needn't be a level. Weight in a distant band can pull a mark far out, and the centre too.", "The shares of the highest filled and the lowest empty state are means over any states that are degenerate with them. Those within 0.3 eV can differ, since a flatter band nearby can outweigh that state.", "The rest of the states lies in shells that aren't named, such as most elements' outer s, or in no orbital, as between the atoms. Most metals' empty p shells aren't projected on, so their neighbours' counts and shares take in part of that weight.", "These states are calculated without spin–orbit coupling, which would split In 5p.", "The remaining notes are on the crystal's structure and ground state.", "The gap of a halide in r²SCAN+rVV10 is typically 25 to 35% too narrow, by our tests."], "caution": "The crystal's structure or ground state is in some doubt; see the notes after the results.", "structure": {"cell": {"a": 7.017, "b": 7.377, "c": 12.298, "beta": 124.53}, "sites": [["K", "4e", 0.2266, 0.0739, 0.7508], ["Na", "2a", 0, 0, 0], ["In", "2d", 0.5, 0, 0.5], ["Cl", "4e", 0.1596, 0.1864, 0.4545], ["Cl", "4e", 0.2725, 0.7104, 0.4551], ["Cl", "4e", 0.3512, 0.0173, 0.26]], "relaxed_in": "r²SCAN+rVV10", "starting_structure": "a calculated one from the Alexandria database"}, "values": {"filled_shells": {"K 3p": {"electrons_per_atom": 6.0, "centre_eV": -10.84, "lower_mark_eV": -10.9, "upper_mark_eV": -10.8}, "In 5s": {"electrons_per_atom": 0.8, "centre_eV": -5.66, "lower_mark_eV": -13.7, "upper_mark_eV": -4.2}, "In 5p": {"electrons_per_atom": 1.4, "centre_eV": null, "lower_mark_eV": null, "upper_mark_eV": -2.0}, "Cl 3p": {"electrons_per_atom": 5.6, "centre_eV": -0.87, "lower_mark_eV": -2.5, "upper_mark_eV": -0.1}}, "shares_within_0.3_eV_of_the_valence_band_top_percent": {"Cl 3p": 99, "the rest": 1}, "shares_within_0.3_eV_of_the_conduction_band_bottom_percent": {"In 5s": 46, "Cl 3p": 28, "the rest": 26}, "shares_of_the_highest_filled_state_percent": {"Cl 3p": 99, "the rest": 1}, "shares_of_the_lowest_empty_state_percent": {"In 5s": 42, "Cl 3p": 23, "the rest": 35}}, "ground_state": {"method": "r²SCAN+rVV10", "program": "our DFT code", "energy_above_hull_meV_per_atom": 0, "magnetic_order": "none"}, "notes_on_the_results": {"notes": ["Part of In 5p lies far down, among the s bands, which pull its lower mark down to −13.3 eV, and can pull its centre too, which comes out at −6.69 eV, so neither is given as a value.", "The highest energy at which K 3p holds most of the states is −10.73 eV, and the next band begins 6.25 eV above that.", "The remaining notes are on the crystal's structure and ground state.", "Learned potentials relaxed some other structures of this formula and put them higher, and DFT didn't calculate them, so one may still be lower."]}, "run_times": {"this_property": ["Our DFT code, r²SCAN+rVV10 single point with density of states (20 atoms, 48 k-points, 384-point k-mesh for the density of states): 36 s on 16 vCPUs (AMD EPYC)."]}}